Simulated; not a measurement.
{"formula": "Zn7Ga5", "space_group": "C2/m", "property": "plasma frequency and Fermi velocity", "method": {"name": "r²SCAN", "program": "The DFT code and BoltzTraP2 26.3.1", "known_error": "In our tests on 28 metals, its plasma frequencies missed the measured ones by 13% in the median and were mostly too high, most of all in the magnets Fe and FeSn, at 1.7 and 2.6 times the measured."}, "notes": ["BoltzTraP2 interpolated the bands from 13697 irreducible k-points. The sums over the Fermi surface are at 300 K, without spin–orbit coupling. The plasma frequency is Drude's, unscreened. All electrons are taken to have one mean free path λ, which isn't calculated. Correlations that make electrons heavier are left out."], "values": {"plasma_frequency_eV": 7.89, "rms_fermi_velocity_1e5_m_per_s": 11.8, "resistivity_times_mean_free_path_1e-16_ohm_m2": 10.2, "lowest_plasma_frequency_eV": 6.1, "highest_plasma_frequency_eV": 8.7, "resistivity_times_mean_free_path_along_best_axis_1e-16_ohm_m2": 8.57, "resistivity_times_mean_free_path_along_worst_axis_1e-16_ohm_m2": 14.6}, "structure": {"cell": {"a": 13.249, "b": 2.967, "c": 10.688, "beta": 114.95}, "sites": [["Zn", "2a", 0, 0, 0], ["Zn", "4i", 0.1558, 0, 0.7476], ["Zn", "4i", 0.1689, 0, 0.5027], ["Zn", "4i", 0.4902, 0, 0.7469], ["Ga", "2d", 0, 0.5, 0.5], ["Ga", "4i", 0.1769, 0, 0.2538], ["Ga", "4i", 0.3367, 0, 0.0056]], "relaxed_in": "r²SCAN", "starting_structure": "a calculated one from the Alexandria database"}, "ground_state": {"method": "r²SCAN", "program": "dft", "energy_above_hull_meV_per_atom": 94, "magnetic_order": "none"}, "notes_on_the_results": {"notes": ["The plasma frequency is 8.70 eV along b, 8.59 normal to the ab plane and 6.10 along a, with a root mean square of 7.89. On their own k-mesh, these sums have 0.27 states per eV and atom at the Fermi level.", "The resistivity times λ is 8.57 × 10⁻¹⁶ Ω m² along b, 9.28 normal to the ab plane and 14.6 along a, with a harmonic mean of 10.2."]}, "run_times": {"this_property": ["r²SCAN single point with band energies, 20 runs (12 atoms, 240 k-points): from 10 s (bands at 125 k-points) to 54 s (bands at 2,158 k-points) on 16 vCPUs (AMD EPYC), summing to 12 min.", "BoltzTraP2, band interpolation and Boltzmann transport, 4 runs (12 atoms, 8 bands): from 16 s (125 irreducible k-points) to 31 s (2,178 irreducible k-points) on 4 vCPUs (Intel Xeon), summing to 85 s.", "BoltzTraP2, band interpolation and Boltzmann transport, 2 runs (12 atoms, 8 bands): 1.8 min (6,475 irreducible k-points) and 8.3 min (13,697 irreducible k-points) on 32 vCPUs.", "Together these used 8.8 vCPU-hours."]}}